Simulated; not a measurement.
{"formula": "Sr4Se3S", "space_group": "R-3m", "property": "self-trapping of a carrier as a small polaron", "of": {"carrier": "hole"}, "method": {"name": "r²SCAN+rVV10 supercell at one k-point, searched from several distortions in PBEsol, with the carrier's self-interaction avoided by taking its energy from an orbital of the distorted, neutral cell and its forces from a run with a twentieth of it, and corrected for the cell's size", "program": "VASP 6.6.1, with our DFT code for the permittivities, and pydefect 0.10.1 for the correction", "known_error": "In 34 cases in oxides and halides, of which only three were free holes, it agreed with measurement on whether a carrier traps itself."}, "notes": ["A starting distortion around a single atom was calculated for Se and S, and for no other element.", "Only a few of the crystal's bonds and sites were distorted, so a trap elsewhere isn't ruled out.", "The remaining notes are on the crystal's structure and ground state.", "The gap in r²SCAN+rVV10 is typically 20 to 30% too narrow, by our tests."], "caution": "Some of these results are doubtful; see the notes after them.", "values": {"trapping_energy_eV": 0.0}, "structure": {"cell": {"a": 4.373, "c": 42.869}, "sites": [["Sr", "6c", 0, 0, 0.127], ["Sr", "6c", 0, 0, 0.3757], ["Se", "3a", 0, 0, 0], ["Se", "6c", 0, 0, 0.2486], ["S", "3b", 0, 0, 0.5]], "relaxed_in": "r²SCAN+rVV10", "starting_structure": "a calculated one from the Materials Project"}, "ground_state": {"method": "r²SCAN+rVV10", "program": "our DFT code", "energy_above_hull_meV_per_atom": 4, "magnetic_order": "none"}, "notes_on_the_results": {"notes": ["The supercell has 56 atoms, and its images lie 11.6 Å apart. In that cell, at one mean-value k-point, away from Γ, VASP relaxed three starting distortions with PBEsol, and then with r²SCAN+rVV10 the lowest that stayed localised and the likeliest that didn't. In r²SCAN+rVV10, at that k-point, the undistorted cell's highest filled orbital is 87% on Se, 8% on S and 6% on Sr, counting only what lies within spheres about the atoms.", "No self-trapped hole was found. Held on a single Se (one with 6 Sr neighbours), it costs 0.09 eV more than a free hole at the valence-band top, and is on the verge of spreading out. So the trapping energy is given as 0, though that cost is within this method's error. A large polaron, wider than the cell, isn't ruled out."]}, "run_times": {"this_property": ["Our DFT code, r²SCAN single point, 2 runs (8 atoms): 5 s (49 k-points) and 12 s (196 k-points) on 4 vCPUs (AMD EPYC).", "Our DFT code, r²SCAN single point with band energies, 2 runs (8 atoms, 49 k-points): 9 s (bands at 9 k-points) and 11 s (bands at 41 k-points) on 4 vCPUs (AMD EPYC).", "Our DFT code, r²SCAN DFPT Γ-point phonons, permittivity and Born charges with their ground state (8 atoms, 49 k-points, further k-points of its own for the field's response): 14 s on 16 vCPUs (AMD EPYC).", "pydefect, finite-size charge corrections, 5 runs: 3 to 4 s each on 4 vCPUs (Intel Xeon), summing to 17 s."]}}